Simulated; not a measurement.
{"formula": "Bi12CoO20", "space_group": "I23", "property": "orbital make-up of the electronic states", "method": {"name": "r²SCAN+U (U = 2.3 eV on Co), with Löwdin's projections of the states", "program": "our DFT code", "known_error": "In our tests on eleven compounds of Cr to Ni, VASP's U, which acts on other orbitals than our DFT code's, gave the d states 1 to 9 points more of the valence edge, in one made the lowest empty state another band's, and moved the d states' centre up by up to 0.4 eV and the anion's p down by up to 0.6 in the five where those were compared, while another choice of orbitals often changes a share by 10 to 60% of itself."}, "notes": ["Our DFT code projects the states on free atoms' orbitals, made orthogonal by Löwdin's method, and our own script averages over energy, so counts and shares are approximate.", "A shell's centre is the mean energy of the middle 80% of its filled states, over all its element's atoms, and its marks are the means around their 10% and 90% points. Its count includes its share of the bonds, so a formally empty shell has one too.", "What a shell has below the lowest energy that is counted, as in the 2s bands of N, O and F, is left out, so its count can be short.", "Energies are from the valence-band top, and states are counted down to −12 eV, or −17 for Bi 6s. A shell may have gaps between its marks, so its centre is a mean and needn't be a level. Weight in a distant band can pull a mark far out, and the centre too.", "The U lowers the filled states of the shell that it acts on and raises the empty ones, so these figures depend on its size.", "The shares of the highest filled and the lowest empty state are means over any states that are degenerate with them. Those within 0.3 eV can differ, since a flatter band nearby can outweigh that state.", "The rest of the states lies in shells that aren't named, such as most elements' outer s, or in no orbital, as between the atoms. Most metals' empty p shells aren't projected on, so their neighbours' counts and shares take in part of that weight.", "These states are calculated without spin–orbit coupling, which would split Bi 6p.", "The remaining notes are on the crystal's structure and ground state.", "In our tests on oxides, the gap in r²SCAN with a U missed measured ones by 0.5 eV on average, and was about as often too wide as too narrow.", "r²SCAN+U can choose the wrong magnetic order, or give one to a crystal that really has none."], "caution": "The crystal's structure or ground state is in some doubt; see the notes after the results.", "structure": {"cell": {"a": 10.189}, "sites": [["Bi", "24f", 0.0164, 0.1765, 0.6817], ["Co", "2a", 0, 0, 0], ["O", "8c", 0.1023, 0.1023, 0.1023], ["O", "8c", 0.3043, 0.3043, 0.3043], ["O", "24f", 0.012, 0.3671, 0.2519]], "relaxed_in": "r²SCAN+U (U = 2.3 eV on Co)", "starting_structure": "a calculated one from the Materials Project"}, "values": {"filled_shells": {"Bi 6s": {"electrons_per_atom": 1.7, "centre_eV": -8.29, "lower_mark_eV": -10.1, "upper_mark_eV": -1.1}, "Bi 6p": {"electrons_per_atom": 1.4, "centre_eV": -3.51, "lower_mark_eV": -5.2, "upper_mark_eV": -1.3}, "Co 3d": {"electrons_per_atom": 6.7, "centre_eV": -5.09, "lower_mark_eV": -6.6, "upper_mark_eV": -1.3}, "O 2p": {"electrons_per_atom": 5.0, "centre_eV": -2.5, "lower_mark_eV": -5.6, "upper_mark_eV": -0.7}}, "shares_within_0.3_eV_of_the_valence_band_top_percent": {"O 2p": 79, "Bi 6s": 12, "Bi 6p": 5, "Co 3d": 2, "the rest": 2}, "shares_within_0.3_eV_of_the_conduction_band_bottom_percent": {"Co 3d": 65, "O 2p": 27, "Bi 6p": 5, "Bi 6s": 1, "the rest": 2}, "shares_of_the_highest_filled_state_percent": {"O 2p": 80, "Bi 6s": 13, "Bi 6p": 5, "the rest": 1}, "shares_of_the_lowest_empty_state_percent": {"Co 3d": 66, "O 2p": 23, "Bi 6p": 8, "the rest": 3}, "other_spins_edge_below_the_valence_band_top_eV": 0.24, "other_spins_edge_above_the_conduction_band_bottom_eV": 1.3, "top_and_bottom_have_opposite_spins": false}, "ground_state": {"method": "r²SCAN+U", "program": "our DFT code", "energy_above_hull_meV_per_atom": 14, "magnetic_order": "ferromagnetic", "kind_of_order_is_decided_in_this_method": false}, "notes_on_the_results": {"notes": ["The remaining notes are on the crystal's structure and ground state.", "The magnetic order is undecided, since the lowest states are too close to rank with confidence. The spins lie 8.8 Å or more apart and hardly couple, so they would be paramagnetic at all but the lowest temperatures.", "The gap depends on the order: in r²SCAN+U and on the same k-points, another state, with opposed spins and no net moment, has a gap that is 0.12 eV wider."]}, "run_times": {"this_property": ["Our DFT code, r²SCAN+U single point with density of states (33 atoms, 4×4×4 k-mesh, 8×8×8 k-mesh for the density of states, spin-polarised): 1.7 min on 16 vCPUs (AMD EPYC)."]}}